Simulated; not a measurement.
{"series": "Knocking Al, kicked with one shared ligand, off a rearranged form of amorphous Al₂O₃ with OH, along the normal, after a modification (6 in the cell, or 5.4 per nm²)", "what_changes": "the modifier, and with it the site", "about": "These values are gathered from the members' own records, and the series may have further members that aren't given here. A pair of members is compared in the methods that have both. The methods disagree on it if two put it in opposite orders, each by more than any stated margin, and it's otherwise too close to tell if one is within that margin. Signs are counted likewise. A percentage is null where the mean size is within the margin. Agreement between methods doesn't show that they're right.", "quantities": [{"quantity": "the least kick that takes it off, in eV", "methods_and_checks": ["Molecular dynamics in r²SCAN in VASP, on few k-points, with each threshold found to within 3%. Where surfaces are compared, each has one site, chosen for its few bonds to the host, and beside a foreign atom if any is. It needn't be the easiest site. A group's atoms all get the same velocity, and the threshold for a recoil of just one of them could be quite different. A sample was searched again in other functionals. Three thresholds in r²SCAN were checked against electron-beam damage. A threshold's largest part is the energy to free an atom, which was checked by 24 elements' cohesive energies, without zero-point or spin–orbit terms. In r²SCAN those are a mean of 0.36 eV (6%) off, and the differences between elements 0.51 eV (25%), of which 94% have the right sign. The three thresholds meet the marks that were set beforehand, and those differences miss theirs, of 20%. Neither check has a surface of this sort, so it's unchecked."], "members": [{"member": "OH replaced by Br: AlBr from atom 76, with 4 bonds to Al and O", "note": "A weaker kick tears the group apart, so this doesn't show how strongly its leading atom is held. Its own record lists doubts.", "r²SCAN": 53.3}, {"member": "OH replaced by Cl: AlCl from atom 76, with 4 bonds to Al and O", "note": "A weaker kick tears the group apart, so this doesn't show how strongly its leading atom is held. Its own record lists doubts.", "r²SCAN": 28.1, "PBEsol": 26.6, "RPBE": 22.0}, {"member": "OH replaced by F: AlF from atom 81, with 4 bonds to Al and O", "note": "AlFO leaves.", "r²SCAN": 20.9}]}, {"quantity": "the frozen removal energy, in eV", "methods_and_checks": ["In VASP, on few k-points. The energy to take the kicked atoms far away with every atom frozen, theirs and the slab's, as single points on the r²SCAN structure. The slab and the free atoms are each neutral, and each the lowest that a few starting spins led to. The other methods start from r²SCAN's electronic states, and only rVV10 has long-range dispersion. Nothing relaxes, so it's more than a desorption energy. It can't be measured."], "members": [{"member": "OH replaced by Br: AlBr from atom 76, with 4 bonds to Al and O", "note": "Its own record lists doubts.", "r²SCAN": 12.06, "r²SCAN+rVV10": 12.42, "PBEsol": 11.47, "RPBE": 9.95, "HSE06": 12.03}, {"member": "OH replaced by Cl: AlCl from atom 76, with 4 bonds to Al and O", "note": "Its own record lists doubts.", "r²SCAN": 12.27, "r²SCAN+rVV10": 12.59, "PBEsol": 11.69, "RPBE": 10.2, "HSE06": 12.16}, {"member": "OH replaced by F: AlF from atom 81, with 4 bonds to Al and O", "r²SCAN": 11.47, "r²SCAN+rVV10": 11.72, "PBEsol": 11.16, "RPBE": 9.51, "HSE06": 11.25}], "agreement": {"margin": 0.1, "all methods": {"on_each_member's_sign": {"agree": 3, "disagree": 0}, "on_each_pair's_order": {"agree": 3, "disagree": 0}}, "r²SCAN+rVV10 against r²SCAN": {"on_each_member's_sign": {"agree": 3, "disagree": 0}, "on_each_pair's_order": {"agree": 3, "disagree": 0}, "mean_difference": 0.31, "mean_absolute_difference_as_percent_of_the_mean_size": 2.6, "mean_absolute_difference_in_changes_between_members_as_percent_of_their_mean_size": 13.7}, "PBEsol against r²SCAN": {"on_each_member's_sign": {"agree": 3, "disagree": 0}, "on_each_pair's_order": {"agree": 3, "disagree": 0}, "mean_difference": -0.493, "mean_absolute_difference_as_percent_of_the_mean_size": 4.1, "mean_absolute_difference_in_changes_between_members_as_percent_of_their_mean_size": 35.0}, "RPBE against r²SCAN": {"on_each_member's_sign": {"agree": 3, "disagree": 0}, "on_each_pair's_order": {"agree": 3, "disagree": 0}, "mean_difference": -2.05, "mean_absolute_difference_as_percent_of_the_mean_size": 17.2, "mean_absolute_difference_in_changes_between_members_as_percent_of_their_mean_size": 18.8}, "HSE06 against r²SCAN": {"on_each_member's_sign": {"agree": 3, "disagree": 0}, "on_each_pair's_order": {"agree": 3, "disagree": 0}, "mean_difference": -0.12, "mean_absolute_difference_as_percent_of_the_mean_size": 1.0, "mean_absolute_difference_in_changes_between_members_as_percent_of_their_mean_size": 23.7}}}]}